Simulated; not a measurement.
{"formula": "Sr2IrCuGa4", "space_group": "Amm2", "property": "Mössbauer parameters", "of": {"nucleus": "193Ir"}, "method": {"name": "r²SCAN", "program": "dft", "known_error": "These runs use's own PAW data, which differ from the ground state's."}, "notes": ["Spin–orbit coupling is left out, which can move the gradients at and beside Ir. In our tests it moved some heavy elements' by next to nothing, and Bi's in Bi₂Se₃ by over half."], "values": {"sites": {"Ir": {"isomer_shift_mm_per_s": 0.51, "quadrupole_splitting_mm_per_s": 2.56, "Vzz_1e21_V_per_m2": 16.6, "asymmetry": 0.02, "Vzz_axis": "along c"}}}, "structure": {"cell": {"a": 7.193, "b": 4.124, "c": 11.355}, "sites": [["Sr", "2a", 0, 0, 0], ["Sr", "2b", 0.5, 0, 0.1043], ["Ir", "2a", 0, 0, 0.2721], ["Cu", "2b", 0.5, 0, 0.8308], ["Ga", "4c", 0.1947, 0, 0.7266], ["Ga", "4c", 0.313, 0, 0.3825]], "relaxed_in": "r²SCAN", "starting_structure": "a calculated one from the Open Quantum Materials Database"}, "ground_state": {"method": "r²SCAN", "program": "dft", "energy_above_hull_meV_per_atom": 42, "magnetic_order": "none"}, "notes_on_the_results": {"notes": ["The parameters are for atoms at rest. Velocities are for the γ ray of 73 keV. The splitting has the sign of eQVzz, for the ground level's tabulated quadrupole moment Q of +751 mb (Stone, IAEA, INDC(NDS)-0833, 2021).", "By Löwdin's projections in the DFT code, Ir's d orbitals hold 8.17 electrons, and dxy + dx²−y² − (dxz + dyz)/2 − dz² is −0.14, with z along the axis of Vzz. These counts move charge from anions to cations, so they compare only between sites with like neighbours, and to about 0.03 electron. A positive imbalance makes Vzz more positive, but uneven p orbitals, which aren't counted, often outweigh it.", "The isomer shift is against Ir metal, from the density at the nucleus by a straight line that is fitted to the measured shifts of 7 sites. So few sites make the known error itself unsure, and five of them are complex ions, which we calculated in salts of our own choice."]}, "run_times": {"this_property": ["r²SCAN single point with electric field gradients (8 atoms, 2,400 k-points): 2.9 min on 4 vCPUs (Intel Xeon).", "r²SCAN single point with electric field gradients on a coarser k-mesh as a check (8 atoms, 1,152 k-points): 70 s on 4 vCPUs (Intel Xeon).", "r²SCAN single point (8 atoms, 540 k-points): 71 s on 4 vCPUs (AMD EPYC).", "Together these used 21 vCPU-minutes."]}}